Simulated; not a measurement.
{"formula": "Sr2ScIrO6", "space_group": "C2/m", "property": "surface energy and work function", "of": {"face": "(2 0 -1)", "terminations": ["2 O, with Sr at 0.08 Å beneath it as cut", "Sc, with 2 O at 1.06 Å beneath it as cut"]}, "method": {"name": "r²SCAN on a slab", "program": "dft", "known_error": "In our r²SCAN tests on four faces of Fe and Ni, work functions were 0.25 to 1.0 eV too low, and Fe's mean surface energy matched measurement; other magnets' are untested."}, "notes": ["The slab was started in the crystal's magnetic order, and no other was tried at the face.", "The surface stress is rough: in our test on one face of a metal, it went from 0.8 to 1.9 N/m with the mesh and the thickness.", "The moments are sizes, for each element's outermost atoms, however deep those lie. Each is within a sphere whose radius is about 0.4 of its atom's shortest bond, so a change in that bond at the face changes the value by that alone.", "The cut breaks 21.8 Sr–O (2.66 to 3.12 Å) and 10.9 Sc–O (2.07 Å) bonds per nm², for the two new faces together.", "The slab's two sides differ, so its energy and stress are their means, and any pair of numbers is in the order of the terminations.", "The slab is bare and stoichiometric. A learned potential (PET-OMat) chose its cut and starting positions, from which r²SCAN relaxed it, with its middle held. A reconstruction may have been missed, and no other thickness was tried.", "The values leave out spin–orbit coupling.", "The remaining notes are on the crystal's structure and ground state.", "Without a U, r²SCAN can turn an insulating oxide or halide with moments into a metal.", "The magnetic orders were compared without spin–orbit coupling, which is strong on Ir, and can change which is lowest.", "r²SCAN can give a metal moments that are too large, or that the real one lacks, and can choose the wrong order."], "caution": "The crystal's structure or ground state is in some doubt; see the notes after the results.", "structure": {"cell": {"a": 9.757, "b": 5.629, "c": 5.68, "beta": 125.43}, "sites": [["Sr", "4i", 0.2491, 0, 0.746], ["Sc", "2a", 0, 0, 0], ["Ir", "2d", 0, 0.5, 0.5], ["O", "4i", 0.2573, 0, 0.2042], ["O", "8j", 0.0279, 0.2563, 0.2854]], "relaxed_in": "r²SCAN", "starting_structure": "a calculated one from the Materials Project", "slab": {"atoms": 30, "thickness_A": 13.8, "surface_cell": {"a": 5.63, "b": 5.64, "gamma": 119.9}}}, "values": {"mean_surface_energy_J_per_m2": 1.84, "work_function_eV": [4.49, 2.14], "mean_tensile_surface_stress_averaged_over_directions_N_per_m": 0.5, "outer_atoms_move_out_from_slab_middle_A": [{"O": -0.13}, {"Sc": -0.14}], "moment_within_spheres_of_topmost_atoms_μB": [{"Ir": 0.98}, {"Ir": 0.34}], "their_moment_within_spheres_in_the_crystal_μB": [{"Ir": 0.83}, {"Ir": 0.83}]}, "ground_state": {"method": "r²SCAN", "program": "dft", "energy_above_hull_meV_per_atom": 0, "magnetic_order": "ferromagnetic"}, "notes_on_the_results": {"notes": ["Another cut of this face gives 1.67 J/m².", "The remaining notes are on the crystal's structure and ground state.", "By the formula's charges, its Ir has four 5d electrons, and in an octahedron spin–orbit coupling usually leaves such an ion with no moment (J = 0). So the real crystal may well have no moments on Ir, and no order of them. In our tests K₂OsBr₆ and Ba₂YIrO₆ kept their moments even with the coupling, though both are really non-magnetic (Warzanowski et al., doi:10.1103/PhysRevB.108.125120, 2023; and Hammerath et al., arXiv:1707.06027, 2017)."]}, "run_times": {"this_property": ["The learned potential PET-OMat, first guess at the structure, which DFT may not use (10 atoms): 8 s on 4 vCPUs (Intel Xeon).", "The learned potential PET-OMat, screening and relaxations of candidate slabs, 3 runs (at most 96 atoms): from 2.1 min (1 face) to 6.2 min (12 faces) on 16 vCPUs, summing to 11 min.", "r²SCAN relaxation in a fixed cell, 5 runs (spin-polarised, cell with vacuum): from 91 s (30 atoms, 49 k-points, 5 steps) to 4.5 min (60 atoms, 28 k-points, 10 steps) on 16 vCPUs (AMD EPYC), summing to 14 min.", "r²SCAN single point (30 atoms, 100 k-points, spin-polarised, cell with vacuum): 9 s on one H100 GPU.", "r²SCAN single point (10 atoms, 1,700 k-points, spin-polarised): 4.7 min on 4 vCPUs (Intel Xeon 6975P-C).", "r²SCAN single point, 8 runs (spin-polarised): from 47 s (10 atoms, 1,400 k-points) to 4.8 min (60 atoms, 60 k-points, cell with vacuum) on 16 vCPUs (AMD EPYC), summing to 19 min.", "Together these used 12 vCPU-hours and 9 s of an H100.", "These runs were for 5 cuts of its faces together."]}}